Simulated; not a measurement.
{"title": "an adsorbed TaF taking F from the terrace, and leaving as TaF₂, on Ta(110) with 4 F on the cell's terrace", "sort": "a metal adatom's uptake of a ligand, and its desorption", "process": "chemical etching, by neutral molecules or atoms in a vacuum, with no ions, light or solvent", "equation": "*TaF + *F → TaF₂(g)", "notation": "A star marks an atom or group that is bound to the metal, and (g) one molecule in the gas. The adatom is written with every ligand that touches it, whether or not that also touches the terrace.", "surface": "Ta(110), with one Ta adatom as *TaF, and 4 further F on the terrace in each cell (3.3 per nm²). A learned potential relaxed 240 arrangements, and DFT 3 of the lowest that have just those ligands on the adatom, a further F near it and a whole terrace. The lowest that kept those ligands and the terrace in DFT began the search for paths. But the energies count from a form that r²SCAN+rVV10 puts about 0.23 eV lower. It came from a later check, which compared the minima that DFT had already met with any new ones that a learned potential proposed and DFT relaxed, with the further F at any distance. Another may be lower still.", "series": [{"series": "A metal's adatom takes a ligand from the terrace and desorbs (the element that it takes: F; the atoms of that element that it already has: 1; its other ligands, which are O atoms: 0; the atoms of that element on the cell's terrace: 4)", "what_changes": "the metal and its face", "here": "Ta on Ta(110)"}, {"series": "A metal's adatom takes a ligand from the terrace and desorbs (the metal and its face: Ta on Ta(110); the atoms of that element that it already has: 1; its other ligands, which are O atoms: 0; the atoms of that element on the cell's terrace: 4)", "what_changes": "the element that it takes", "here": "F"}, {"series": "A metal's adatom takes a ligand from the terrace and desorbs (the metal and its face: Ta on Ta(110); the element that it takes: F; its other ligands, which are O atoms: 0; the atoms of that element on the cell's terrace: 4)", "what_changes": "the atoms of that element that it already has", "here": 1}, {"series": "A metal's adatom takes a ligand from the terrace and desorbs (the metal and its face: Ta on Ta(110); the element that it takes: F; the atoms of that element that it already has: 1; the atoms of that element on the cell's terrace: 4)", "what_changes": "its other ligands, which are O atoms", "here": 0}, {"series": "A metal's adatom takes a ligand from the terrace and desorbs (the metal and its face: Ta on Ta(110); the element that it takes: F; the atoms of that element that it already has: 1; its other ligands, which are O atoms: 0)", "what_changes": "the atoms of that element on the cell's terrace", "here": 4}], "method": {"slab": "The slab was cut from the bulk crystal, with 4 atomic layers. The lowest 2 are held at the bulk's places. For this record DFT relaxed all but the 32 held atoms of the slab's 70 (Ta₆₅F₅), in a periodic cell of 11.41 by 11.41 Å at 109° (1.23 nm²) that is 22.5 Å high.", "dft": "Plane-wave PAW DFT, with a cutoff of 570 eV (around which the plane waves fade out), a 3×3 mesh of k-points shifted from Γ by 0.5 and 0.5 of a step, Gaussian smearing of 0.2 eV and a dipole correction. Each gas is one molecule in a box, at the same cutoff. Structures were converged on r²SCAN+rVV10's own forces, to 0.03 eV/Å unless a doubt says otherwise, by our optimiser, in which a learned potential only chooses the next point. Each energy is then a single point with a search for lower electronic states, magnetic ones included. The values in rev-vdW-DF2 and RPBE are such single points on r²SCAN+rVV10's structures, and not those methods' own minima or saddles. RPBE has no dispersion term, so can put a state that dispersion binds, as it does a large adsorbed molecule, far too high.", "search": "Paths were searched with the potential PET-MAD (PET-MAD-S 1.6, learned from r²SCAN without spin), with D3(BJ) added. From 6 choices of reacting atoms it relaxed 414 poses with the bonds half made, tried to climb from 28 of them to saddles, and drove the bonds from 40 other starts, and found 53 paths, repeats included. The choices were of these sorts: with F pulled along the terrace; with F pulled off the terrace. 9 of the lowest paths were then tried in DFT. The record gives the lowest, preferring those without side reactions. Each saddle has a negative curvature in DFT, and was followed down on both sides. A lower path, or another reaction altogether, may exist. Beside those counts, a second search from 53 new starts, with another learned potential, offered DFT three further paths. A further search with the first potential set a terrace's F down all around the group, and pulled it in from 8 places where it came to rest. That gave no path, or none that looked clearly better, for DFT to follow. The path leaves out a move of over 1 Å on the terrace. So a learned potential tried 262 hops, turns and uptakes, in search of a whole route, with any minima that the terrace's symmetry or an exchange of like atoms relates taken as one. DFT sized 6 routes, by a few steps of relaxation at new minima, and across the proposed modes of new saddles. DFT tried and failed to follow 1 route to a sound product.", "zero_point_terms": "They are harmonic, from the vibrations of 9 atoms at and around the reacting bonds, with all the others held.", "warnings": "The optimiser's points go through the program's interface for dynamics, which can warn of a trajectory's energy whenever the search jumps to an unrelated structure. A real change of electronic state at a given structure shows against its single point, and is then listed as a doubt."}, "known_errors": ["This sort of step hasn't been checked against measurements. In a related check of 14 measured bonds of H, O, Cl and I atoms to metals, r²SCAN+rVV10 overbound by a mean 12% (28% in the four with a halogen), where RPBE erred by 5%.", "In 25 such steps whose site and path were searched again, from other seeds and harder, the barrier moved by a mean 0.09 eV (16%). It fell by 0.1 to 0.2 eV in four, and rose by 0.1 to 0.5 eV in six. ", "Energies are electronic ones, extrapolated to no smearing, with no zero-point, thermal or entropy terms and no spin–orbit coupling. They hold for this slab and coverage, and the slab's size wasn't varied for this case.", "The adatom stands for one that a step edge, an ion or earlier etching has supplied, and the cost of making it isn't included. Real metals often etch through a thicker reacted layer, or as dimers and trimers, which weren't calculated."], "doubts": ["The leaving molecule has an open shell, for which semilocal DFT without spin–orbit coupling is less sure. That bears only on the energies to the gas."], "reacting_bonds": {"mechanism_searched": "The adatom binds one more F, which may also stay bound to the terrace. The path ends at the adsorbed TaF₂, if that has a minimum, and the desorption is then given only as an energy.", "bonds_to_form": ["Ta65–F67"], "bonds_free_to_break_or_stay": ["Ta54–F67", "Ta58–F67"]}, "outcome": "One saddle was found on the path. The step's largest rise is from the surface before the step to the products apart. The barrier counts from before a move of 3.3 Å to the path's start, whose own saddle wasn't located. At the path's end the new ligand is on 2 terrace atoms.", "values": [{"quantity": "barrier", "definition": "The energy of the saddle less that of the surface before the step. The path itself starts 0.72 eV above the latter, and no saddle between those two was converged.", "eV": {"r²SCAN+rVV10": 0.79, "rev-vdW-DF2": 0.69, "RPBE": 0.75}, "agreement": "The slab's 2 methods with dispersion span 0.10 eV, or 13% of r²SCAN+rVV10's value.", "zero_point_term_to_add_eV": {"r²SCAN+rVV10": -0.01}}, {"quantity": "reverse barrier", "definition": "The energy of the saddle less that of the path's end.", "eV": {"r²SCAN+rVV10": 0.38, "rev-vdW-DF2": 0.46, "RPBE": 0.49}, "agreement": "The slab's 2 methods with dispersion span 0.08 eV, or 21% of r²SCAN+rVV10's value.", "zero_point_term_to_add_eV": {"r²SCAN+rVV10": -0.02}}, {"quantity": "largest rise", "definition": "Each method's own largest rise from one state to a later one, between the reactants and the products, among the states that it calculated. In r²SCAN+rVV10 it's from the surface before the step to the products apart.", "eV": {"r²SCAN+rVV10": 4.99, "rev-vdW-DF2": 4.7, "RPBE": 3.8}, "agreement": "The slab's 2 methods with dispersion span 0.29 eV, or 6% of r²SCAN+rVV10's value.", "zero_point_term_to_add_eV": {"r²SCAN+rVV10": -0.04}}, {"quantity": "reaction energy", "definition": "The energy of the products apart less that of the surface before the step. It's negative where the step releases energy. The surface after is the lowest of 4 relaxed forms.", "eV": {"r²SCAN+rVV10": 4.99, "rev-vdW-DF2": 4.7, "RPBE": 3.8}, "agreement": "The slab's 2 methods with dispersion agree on the sign, and span 0.29 eV, or 6% of r²SCAN+rVV10's value. RPBE, without dispersion, has the same sign as r²SCAN+rVV10.", "zero_point_term_to_add_eV": {"r²SCAN+rVV10": -0.04}}, {"quantity": "reaction energy before anything leaves", "definition": "The energy of the path's end less that of the surface before the step. The path's end may not be the adsorbed product's lowest form.", "eV": {"r²SCAN+rVV10": 0.4, "rev-vdW-DF2": 0.23, "RPBE": 0.26}, "agreement": "The slab's 2 methods with dispersion agree on the sign, and span 0.17 eV, or 42% of r²SCAN+rVV10's value. RPBE, without dispersion, has the same sign as r²SCAN+rVV10.", "zero_point_term_to_add_eV": {"r²SCAN+rVV10": 0.0}}, {"quantity": "desorption energy of what leaves", "definition": "The energy of the products apart less that of the path's end. It includes the surface's relaxation afterwards, and no barrier to it was searched for. The path's end may not be the adsorbed product's lowest form.", "eV": {"r²SCAN+rVV10": 4.59, "rev-vdW-DF2": 4.48, "RPBE": 3.53}, "agreement": "The slab's 2 methods with dispersion agree on the sign, and span 0.11 eV, or 2% of r²SCAN+rVV10's value. RPBE, without dispersion, has the same sign as r²SCAN+rVV10.", "zero_point_term_to_add_eV": {"r²SCAN+rVV10": -0.04}}, {"quantity": "reaction energy to the lowest adsorbed product found", "definition": "The energy of the lowest adsorbed product of a separate search, to which no path was calculated, less that of the surface before the step. In it the adatom is on 4 terrace atoms, and has F at 2.00 Å (on 1 terrace atom) and F at 2.01 Å (on 1 terrace atom).", "eV": {"r²SCAN+rVV10": -0.26, "rev-vdW-DF2": -0.41, "RPBE": -0.29}, "agreement": "The slab's 2 methods with dispersion agree on the sign, and span 0.15 eV, or 58% of r²SCAN+rVV10's value. RPBE, without dispersion, has the same sign as r²SCAN+rVV10."}, {"quantity": "desorption energy from the lowest adsorbed product found", "definition": "The energy of the products apart less that of this adsorbed product. No barrier to it was searched for.", "eV": {"r²SCAN+rVV10": 5.26, "rev-vdW-DF2": 5.11, "RPBE": 4.08}, "agreement": "The slab's 2 methods with dispersion agree on the sign, and span 0.15 eV, or 3% of r²SCAN+rVV10's value. RPBE, without dispersion, has the same sign as r²SCAN+rVV10."}], "notes": ["In the surface after the step the other adsorbed F atoms are in the lowest arrangement that was relaxed for this record, so the energies to the gas include their rearranging.", "rev-vdW-DF2's values are less sure, since the program warned of the surface before the step and the saddle (density in vacuum).", "In rev-vdW-DF2 the atoms' moments differ much from r²SCAN+rVV10's in the surface before the step and the saddle.", "RPBE's values are less sure, since the program warned of the surface before the step (density in vacuum)."], "states": {"about": "All of these are r²SCAN+rVV10's, unless a key names another method. An atom's number is its place in the cell, and a bonded neighbour is any atom within about 1.3 times the sum of the covalent radii, which at a saddle can be a mere contact. Energies count from the surface before the step, with any arriving gas far away. An imaginary wavenumber is from DFT's curvature along a direction that the optimiser's model gave, so its size is a lower limit. Atoms' moments are Hirshfeld's. Where a molecule has no bound empty level, its LUMO is a state of its box. A d band's centre is taken from 10 eV below the Fermi level to 5 eV above. The dipole is the whole cell's, and is positive where its positive end is on top.", "in_order": [{"state": "the surface before the step", "is": "a minimum", "energy_eV": 0.0, "lengths_Å": {"Ta65–F67": 5.35, "Ta54–F67": 2.29, "Ta58–F67": 2.21}, "bonded_neighbours_Å": {"Ta54": "F69 2.19, F67 2.29, 10 Ta at 2.79 to 3.31", "Ta58": "F67 2.21, F70 2.29, 10 Ta at 2.81 to 3.35", "Ta65": "F66 1.89, Ta53 2.68, Ta52 2.68, Ta49 2.93, Ta56 2.94", "F67": "Ta59 2.19, Ta58 2.21, Ta54 2.29"}, "bader_charges_e": {"Ta54": 0.35, "Ta58": 0.33, "Ta65": 0.58, "F67": -0.78}, "moments_muB": {"cell": 0.99, "Ta54": 0.0, "Ta58": 0.0, "Ta65": 0.86, "F67": 0.0}, "work_function_eV": 5.09, "d_band_centres_from_the_fermi_level_eV": {"Ta54": 0.68, "Ta58": 0.67, "Ta65": 0.71}, "dipole_e_Å": -0.04}, {"state": "the path's start", "is": "a minimum", "energy_eV": 0.72, "lengths_Å": {"Ta65–F67": 3.09, "Ta54–F67": 2.1, "Ta58–F67": 3.96}, "other_bonds_since_the_reactants": "Ta49–F67, Ta49–F68, Ta53–F67, Ta56–F69, Ta57–F70, Ta60–F69, Ta61–F68 and Ta61–F70 formed, and Ta50–F69, Ta51–F68, Ta54–F69, Ta58–F70, Ta59–F67, Ta62–F68 and Ta63–F70 parted"}, {"state": "the saddle", "is": "a saddle", "energy_eV": 0.79, "lengths_Å": {"Ta65–F67": 2.68, "Ta54–F67": 2.26, "Ta58–F67": 4.0}, "angles_deg": {"Ta54–F67–Ta65": 143, "Ta58–F67–Ta65": 108}, "imaginary_wavenumber_per_cm": 104, "bonded_neighbours_Å": {"Ta54": "F67 2.26, 10 Ta at 2.78 to 3.35", "Ta58": "10 Ta at 2.74 to 3.27", "Ta65": "F66 1.88, Ta52 2.64, Ta53 2.77, Ta56 2.79, Ta49 3.16", "F67": "Ta49 2.25, Ta54 2.26, Ta53 2.35"}, "bader_charges_e": {"Ta54": 0.07, "Ta58": -0.1, "Ta65": 0.7, "F67": -0.81}, "moments_muB": {"cell": 0.66, "Ta54": -0.02, "Ta58": 0.0, "Ta65": 0.8, "F67": 0.02}, "work_function_eV": 4.83, "dipole_e_Å": 0.13, "other_bonds_since_the_reactants": "Ta49–F67, Ta49–F68, Ta53–F67, Ta56–F69, Ta57–F70, Ta60–F69, Ta61–F68 and Ta61–F70 formed, and Ta50–F69, Ta51–F68, Ta54–F69, Ta58–F70, Ta59–F67, Ta62–F68 and Ta63–F70 parted"}, {"state": "the path's end", "is": "a minimum", "energy_eV": 0.4, "lengths_Å": {"Ta65–F67": 2.02, "Ta54–F67": 3.41, "Ta58–F67": 4.63}, "bonded_neighbours_Å": {"Ta54": "10 Ta at 2.72 to 3.46", "Ta58": "10 Ta at 2.75 to 3.28", "Ta65": "F66 1.87, F67 2.02, Ta52 2.58, Ta56 2.81, Ta53 3.03, Ta49 3.29", "F67": "Ta65 2.02, Ta53 2.33, Ta49 2.35"}, "bader_charges_e": {"Ta54": -0.14, "Ta58": -0.13, "Ta65": 0.95, "F67": -0.79}, "moments_muB": {"cell": 0.15, "Ta54": -0.02, "Ta58": 0.0, "Ta65": 0.24, "F67": 0.0}, "work_function_eV": 4.67, "dipole_e_Å": 0.24, "other_bonds_since_the_reactants": "Ta49–F67, Ta49–F68, Ta53–F67, Ta56–F69, Ta57–F70, Ta60–F69, Ta61–F68 and Ta61–F70 formed, and Ta50–F69, Ta51–F68, Ta54–F69, Ta58–F70, Ta59–F67, Ta62–F68 and Ta63–F70 parted"}, {"state": "the surface after the step", "is": "a minimum", "bonded_neighbours_Å": {"Ta54": "F70 2.20, 10 Ta at 2.77 to 3.32", "Ta58": "F70 2.21, F68 2.22, 10 Ta at 2.79 to 3.33"}, "bader_charges_e": {"Ta54": 0.19, "Ta58": 0.37}, "work_function_eV": 4.79, "dipole_e_Å": 0.17}, {"state": "the leaving gas", "is": "a molecule of TaF₂", "lengths_Å": {"Ta65–F67": 1.88}, "bonded_neighbours_Å": {"Ta65": "F66 1.88, F67 1.88", "F67": "Ta65 1.88"}, "bader_charges_e": {"Ta65": 1.43, "F67": -0.71}, "moments_muB": {"molecule": 3.0, "Ta65": 2.97}, "homo_lumo_gap_eV": {"r²SCAN+rVV10": 2.17}}]}, "structures": {"about": "Positions in Å of the reacting groups and the atoms that hold them, with the vacuum along +z. The minima and saddles are r²SCAN+rVV10's. The slab is periodic in its plane, so two bonded atoms may be printed a cell apart.", "the path's start": "Ta49 3.88 5.29 13.04; Ta52 4.70 2.56 12.79; Ta53 6.75 5.41 12.91; Ta54 5.71 8.12 12.94; Ta56 7.63 2.72 12.98; Ta58 8.51 8.13 12.86; Ta65 5.85 3.69 14.84; F66 6.10 3.51 16.71; F67 5.15 6.66 14.35", "the saddle": "Ta49 3.84 5.29 12.99; Ta52 4.73 2.62 12.85; Ta53 6.78 5.42 12.85; Ta54 5.70 8.08 12.96; Ta56 7.60 2.76 12.99; Ta58 8.51 8.12 12.84; Ta65 5.87 3.81 14.91; F66 6.18 2.93 16.55; F67 5.25 6.37 14.37", "the path's end": "Ta49 3.82 5.26 12.99; Ta52 4.70 2.54 12.77; Ta53 6.70 5.41 12.94; Ta54 5.70 8.16 12.83; Ta56 7.58 2.81 13.01; Ta58 8.51 8.12 12.87; Ta65 5.68 3.42 14.99; F66 5.95 2.16 16.34; F67 5.30 5.41 14.81"}, "run_times": ["search for an adatom's site with the learned potential PET-MAD and D3(BJ), 2 runs (70 atoms): 238 to 246 s each on 16 vCPUs (AMD EPYC).", "r²SCAN+rVV10 relaxation, with the learned potential PET-MAD choosing the steps, 7 runs (67 to 70 atoms): 311 to 904 s each on 16 vCPUs (AMD EPYC, AMD EPYC 9755, Intel Xeon).", "r²SCAN+rVV10 single point, with a search for lower electronic states, 7 runs (67 to 70 atoms): 1,973 to 3,104 s each on 16 vCPUs (AMD EPYC, Intel Xeon, Intel Xeon 6975P-C).", "r²SCAN+rVV10 relaxation, with the learned potential PET-MAD choosing the steps, 12 runs (70 atoms): 744 to 2,374 s each on 32 vCPUs (AMD EPYC, AMD EPYC 9755, Intel Xeon).", "r²SCAN+rVV10 single point, with a search for lower electronic states, 12 runs (70 atoms): 849 to 2,859 s each on 32 vCPUs (AMD EPYC, AMD EPYC 9755, Intel Xeon).", "r²SCAN+rVV10 relaxations of a molecule in the DFT code, from several shapes and spins (3 atoms): 1,044 s on 8 vCPUs (Intel Xeon).", "starts for a second search with the learned potential PET-MAD and D3(BJ), 2 runs (70 atoms): 131 to 132 s each on 8 vCPUs (Intel Xeon).", "searches for saddles and their ends with a learned potential, and not DFT, 7 runs (70 atoms): 12 to 55 s each on one shared H100.", "single points on a second search's paths with the learned potential PET-MAD and D3(BJ), 2 runs (70 atoms): 36 to 38 s each on 4 vCPUs (AMD EPYC).", "search for the step's paths with the learned potential PET-MAD and D3(BJ), 2 runs (70 atoms): 1,597 to 1,732 s each on 16 vCPUs (AMD EPYC).", "a run of the DFT code that needed more memory, 2 runs (70 atoms): 11,744 to 17,580 s each on 32 vCPUs (AMD EPYC, Intel Xeon).", "r²SCAN+rVV10 search for saddles and their ends in the DFT code, with the learned potential PET-MAD choosing the steps, 2 runs (70 atoms): 15,687 to 23,771 s each on 60 vCPUs (AMD EPYC, Intel Xeon).", "relaxations with the learned potential PET-MAD and D3(BJ) (67 atoms): 230 s on 8 vCPUs (AMD EPYC).", "r²SCAN+rVV10 relaxation of a molecule in the DFT code, with the learned potential PET-MAD choosing the steps, 2 runs (3 atoms): 58 to 75 s each on 8 vCPUs (AMD EPYC).", "r²SCAN+rVV10 single point of a molecule in the DFT code, with a search for lower electronic states, 2 runs (3 atoms): 36 to 43 s each on 8 vCPUs (AMD EPYC).", "rev-vdW-DF2 single point of a molecule in the DFT code, with a search for lower electronic states (3 atoms): 51 s on 8 vCPUs (AMD EPYC).", "RPBE single point of a molecule in the DFT code, with a search for lower electronic states (3 atoms): 31 s on 8 vCPUs (AMD EPYC).", "rev-vdW-DF2 single point, with a search for lower electronic states (70 atoms): 519 s on 32 vCPUs (AMD EPYC).", "RPBE single point, with a search for lower electronic states (70 atoms): 311 s on 32 vCPUs (AMD EPYC).", "rev-vdW-DF2 single points on 3 structures in the DFT code, with a search for lower electronic states (70 atoms): 2,526 s on 32 vCPUs (AMD EPYC 9755).", "RPBE single points on 3 structures in the DFT code, with a search for lower electronic states (70 atoms): 2,087 s on 32 vCPUs (AMD EPYC 9755).", "r²SCAN+rVV10 force constants by finite differences in the DFT code (67 atoms): 4,332 s on 16 vCPUs (AMD EPYC 9755).", "r²SCAN+rVV10 force constants by finite differences in the DFT code, 3 runs (70 atoms): 5,288 to 9,870 s each on 32 vCPUs (AMD EPYC, Intel Xeon).", "r²SCAN+rVV10 force constants by finite differences in the DFT code (3 atoms): 176 s on 8 vCPUs (AMD EPYC).", "search for paths from an adatom's other sides with the learned potential PET-MAD and D3(BJ) (70 atoms): 1,832 s on 16 vCPUs (AMD EPYC).", "rev-vdW-DF2 single point, with a search for lower electronic states (70 atoms): 1,521 s on 16 vCPUs (AMD EPYC 9755).", "RPBE single point, with a search for lower electronic states (70 atoms): 1,533 s on 16 vCPUs (AMD EPYC 9755).", "relaxations with a learned potential, and not DFT (70 atoms): 1 s on one shared H100.", "r²SCAN+rVV10 rough relaxation of a proposed saddle across its mode in the DFT code, with the learned potential PET-MAD choosing the steps, 24 runs (70 atoms): 1,029 to 2,965 s each on 32 vCPUs (AMD EPYC 9755, Intel Xeon 6975P-C).", "r²SCAN+rVV10 rough relaxation of a proposed minimum in the DFT code, with the learned potential PET-MAD choosing the steps, 19 runs (70 atoms): 981 to 2,394 s each on 32 vCPUs (AMD EPYC 9755)."]}